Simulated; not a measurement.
{"formula": "Hg2Sb3I", "space_group": "C2/c", "property": "orbital make-up of the electronic states", "method": {"name": "r²SCAN+rVV10, with Löwdin's projections of the states", "program": "our DFT code", "known_error": "In our tests on 61 crystals, our DFT code and VASP agreed within 0.05 eV on a centre and 1 point on a share nine times in ten, but another choice of orbitals often changes a share by 10 to 60% of itself, and typically moves a centre by 0.1 eV, or by 0.3 for an early metal's d and 0.7 for a metal's p."}, "notes": ["Our DFT code projects the states on free atoms' orbitals, made orthogonal by Löwdin's method, and our own script averages over energy, so counts and shares are approximate.", "A shell's centre is the mean energy of the middle 80% of its filled states, over all its element's atoms, and its marks are the means around their 10% and 90% points. Its count includes its share of the bonds, so a formally empty shell has one too.", "Energies are from the valence-band top, and states are counted down to −17 eV. A shell may have gaps between its marks, so its centre is a mean and needn't be a level. Weight in a distant band can pull a mark far out, and the centre too.", "The shares of the highest filled and the lowest empty state are means over any states that are degenerate with them. Those within 0.3 eV can differ, since a flatter band nearby can outweigh that state.", "The rest of the states lies in shells that aren't named, such as most elements' outer s, or in no orbital, as between the atoms. Most metals' empty p shells aren't projected on, so their neighbours' counts and shares take in part of that weight.", "These states are calculated without spin–orbit coupling, which would split Hg 5d, I 5p and Sb 5p.", "The remaining notes are on the crystal's structure and ground state.", "Without spin–orbit coupling, a narrow gap in r²SCAN+rVV10 of a compound of Sb, Te, Hg or Tl can be too wide as well as too narrow."], "values": {"filled_shells": {"Hg 5d": {"electrons_per_atom": 9.9, "centre_eV": -6.68, "lower_mark_eV": -7.2, "upper_mark_eV": -6.3}, "Sb 5s": {"electrons_per_atom": 1.8, "centre_eV": -8.92, "lower_mark_eV": -11.2, "upper_mark_eV": -3.8}, "Sb 5p": {"electrons_per_atom": 3.4, "centre_eV": null, "lower_mark_eV": null, "upper_mark_eV": -0.6}, "I 5p": {"electrons_per_atom": 5.6, "centre_eV": -1.7, "lower_mark_eV": -3.7, "upper_mark_eV": -0.7}}, "shares_within_0.3_eV_of_the_valence_band_top_percent": {"Sb 5p": 67, "I 5p": 20, "Sb 5s": 3, "Hg 5d": 2, "the rest": 8}, "shares_within_0.3_eV_of_the_conduction_band_bottom_percent": {"Sb 5p": 50, "Sb 5s": 15, "I 5p": 6, "Hg 5d": 2, "the rest": 27}, "shares_of_the_highest_filled_state_percent": {"Sb 5p": 56, "I 5p": 35, "Sb 5s": 3, "Hg 5d": 2, "the rest": 4}, "shares_of_the_lowest_empty_state_percent": {"Sb 5p": 59, "Sb 5s": 13, "I 5p": 3, "Hg 5d": 2, "the rest": 23}}, "structure": {"cell": {"a": 8.589, "b": 10.295, "c": 8.973, "beta": 100.46}, "sites": [["Hg", "8f", 0.2243, 0.1316, 0.1523], ["Sb", "4e", 0, 0.2837, 0.25], ["Sb", "8f", 0.1473, 0.4402, 0.4949], ["I", "4e", 0, 0.8506, 0.25]], "relaxed_in": "r²SCAN+rVV10", "starting_structure": "a calculated one, made by putting other elements into a structure from the Materials Project or the Crystallography Open Database and relaxing it with the learned potential PET-OMat"}, "ground_state": {"method": "r²SCAN+rVV10", "program": "our DFT code", "energy_above_hull_meV_per_atom": 0, "magnetic_order": "none"}, "notes_on_the_results": {"notes": ["Part of Sb 5p lies far down, among the s bands, which pull its lower mark down to −6.9 eV, and can pull its centre too, which comes out at −2.54 eV, so neither is given as a value."]}, "run_times": {"this_property": ["Our DFT code, r²SCAN+rVV10 single point with density of states (12 atoms, 48 k-points, 567-point k-mesh for the density of states): 62 s on 16 vCPUs (Intel Xeon)."]}}